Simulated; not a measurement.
{"material": "amorphous Hf₀.₆Y₀.₄O₁.₅₄N₀.₁₇ on SiGe", "family": "amorphous insulators on silicon, germanium and other cubic channels", "design": {"channel": "SiGe", "host": "Hf", "guest": "Y", "share": 0.4, "nitrogen": 0.1}, "what": "one periodic stack of amorphous Hf₀.₆Y₀.₄O₁.₅₄N₀.₁₇ and SiGe(001), with two interfaces", "formula": "Hf26Y17Ge44N9O80Si44", "method": "A stack is periodic, with two abrupt interfaces on SiGe(001), and has no native oxide, interlayer, hydrogen or fixed charge. The insulator has just enough extra anions to take the electrons of the faces' cut bonds. The channel is an unstrained, ordered cell of eight atoms, and not a random alloy. The insulator was melted and quenched between the faces by the learned potential PET-MAD, with every mass set to 25 u, under restraints that keep the channel whole, its back bonds free of anions, the anions apart and the film unpolarised. Then r²SCAN relaxed it for up to about eight steps at one k-point, with the channel's inner planes held, and lined up the two sides by the potentials at their atoms. The insulator's edges are medians over 6 cells of the glass alone, which PET-MAD quenched and r²SCAN relaxed. They are from PBE0 with 1/ε∞ of exact exchange, in one snapshot of PET-MAD's zero-point and 300 K vibrations. The channel's edges are HSE06's at r²SCAN's lattice, with the valence edge raised as spin–orbit coupling raises r²SCAN's. The code is our DFT code, but for the channel's lattice and spin–orbit shift and the glass's ε∞, which are VASP's.", "check_against_measurements": {"summary": "This method failed its check, against internal photoemission from one group on 12 channels and photoemission from seven groups on silicon. Between channels, a change in the insulator's conduction edge over the channel's valence edge was 0.68 eV off (root mean square), where 0.5 was allowed and predicting no change gives 0.70. A change of insulator was 0.69 eV off for electrons, against 0.64, and 0.87 for holes, against 0.92. Without silica, both were about twice as far off as predicting no change. Against internal photoemission, the conduction edges of insulators other than silica lay 0.5 eV too low on silicon, on average, and 0.5 eV too high on germanium. Barriers for holes were 0.7 eV too high on average, and Al₂O₃'s and HfO₂'s on silicon 0.9 to 2.3 eV too high. Nine of the alloy channels weren't compared, SiGe among them. The channel's gap, which the barrier for electrons subtracts, is unchecked, as are the density, the permittivity and the bonds.", "properties": {}}, "caveats": ["The potential feels no long-range field, and it sets where the ions near the interface end up, and so the interface's dipole. Melting eight pairs again in r²SCAN moved their mean barriers by up to 0.7 eV, and the standard errors leave that out.", "A stack has a gap if r²SCAN gives it over 0.3 eV at its one k-point. The others are averaged in, and the mean is unsound if they are the majority.", "By our own rule, a cell is partly crystallised if its cations' strongest Bragg peak is over half a perfect crystal's. Glassy ones have 0.15 to 0.4 of it, and some lie between.", "The hybrid's gaps of these glasses can miss those of real films by about 2 eV either way. Silica's is 9.9 eV against a measured 8.9 (Afanas'ev and Stesmans, 2000)."], "this_stack": {"electron_barrier_ev": 2.252, "hole_barrier_ev": 2.084, "r2scan_gap_at_one_k_point_ev": 0.258}, "mean_of_all_stacks": {"electron_barrier_ev": 1.883, "hole_barrier_ev": 2.455, "percent_with_a_gap": 90.0}, "partly_crystallised": false, "strongest_bragg_peak_of_the_cations": 0.231, "mean_atom_of_the_channel_faces": {"bonds_to_insulator_anions": 1.875, "bonds_to_insulator_cations": 0.0, "bonds_along_the_face": 0.0, "share_with_under_four_bonds": 0.125}, "largest_force_left_ev_angstrom": 0.389, "quench_ps": 13.8, "structure_from_learned_potential": {"lattice_angstrom": [[11.106, 0.0, 0.0], [0.0, 11.106, 0.0], [0.0, 0.0, 31.697]], "sites_fractional": [["Si", 0.9751, 0.9703, 0.4406], ["Ge", 0.2651, 0.2652, 0.4396], ["Si", 0.9986, 0.5179, 0.4406], ["Ge", 0.2297, 0.7211, 0.4341], ["Si", 0.5228, 0.0223, 0.437], ["Ge", 0.7377, 0.2417, 0.445], ["Si", 0.4915, 0.4541, 0.4364], ["Ge", 0.7626, 0.7632, 0.4417], ["Si", 0.1143, 0.3771, 0.3975], ["Ge", 0.3775, 0.1235, 0.3942], ["Si", 0.1131, 0.8696, 0.3943], ["Ge", 0.3872, 0.6109, 0.3958], ["Si", 0.6247, 0.356, 0.3907], ["Ge", 0.8778, 0.1234, 0.398], ["Si", 0.6202, 0.8743, 0.3956], ["Ge", 0.8746, 0.6264, 0.3934], ["Si", 0.0013, 0.2472, 0.3527], ["Ge", 0.2436, 0.9977, 0.3523], ["Si", 0.9995, 0.7473, 0.3492], ["Ge", 0.2447, 0.4976, 0.3519], ["Si", 0.4977, 0.2434, 0.3482], ["Ge", 0.7485, 0.0003, 0.352], ["Si", 0.5018, 0.7469, 0.3519], ["Ge", 0.7436, 0.4979, 0.3513], ["Si", 0.1223, 0.125, 0.3066], ["Ge", 0.3778, 0.375, 0.3066], ["Si", 0.1223, 0.625, 0.3066], ["Ge", 0.3778, 0.875, 0.3066], ["Si", 0.6223, 0.125, 0.3066], ["Ge", 0.8778, 0.375, 0.3066], ["Si", 0.6223, 0.625, 0.3066], ["Ge", 0.8778, 0.875, 0.3066], ["Si", 0.0027, 0.0, 0.2628], ["Ge", 0.2472, 0.25, 0.2628], ["Si", 0.0027, 0.5, 0.2628], ["Ge", 0.2472, 0.75, 0.2628], ["Si", 0.5027, 0.0, 0.2628], ["Ge", 0.7472, 0.25, 0.2628], ["Si", 0.5027, 0.5, 0.2628], ["Ge", 0.7472, 0.75, 0.2628], ["Si", 0.1223, 0.375, 0.219], ["Ge", 0.3778, 0.125, 0.219], ["Si", 0.1223, 0.875, 0.219], ["Ge", 0.3778, 0.625, 0.219], ["Si", 0.6223, 0.375, 0.219], ["Ge", 0.8778, 0.125, 0.219], ["Si", 0.6223, 0.875, 0.219], ["Ge", 0.8778, 0.625, 0.219], ["Si", 0.0027, 0.25, 0.1752], ["Ge", 0.2472, 0.0, 0.1752], ["Si", 0.0027, 0.75, 0.1752], ["Ge", 0.2472, 0.5, 0.1752], ["Si", 0.5027, 0.25, 0.1752], ["Ge", 0.7472, 0.0, 0.1752], ["Si", 0.5027, 0.75, 0.1752], ["Ge", 0.7472, 0.5, 0.1752], ["Si", 0.1223, 0.125, 0.1314], ["Ge", 0.3778, 0.375, 0.1314], ["Si", 0.1223, 0.625, 0.1314], ["Ge", 0.3778, 0.875, 0.1314], ["Si", 0.6223, 0.125, 0.1314], ["Ge", 0.8778, 0.375, 0.1314], ["Si", 0.6223, 0.625, 0.1314], ["Ge", 0.8778, 0.875, 0.1314], ["Si", 0.0018, 0.0035, 0.0867], ["Ge", 0.2452, 0.2539, 0.0841], ["Si", 0.0006, 0.5038, 0.0889], ["Ge", 0.2527, 0.7446, 0.0876], ["Si", 0.5001, 0.0079, 0.0863], ["Ge", 0.7426, 0.255, 0.0861], ["Si", 0.4977, 0.5043, 0.0849], ["Ge", 0.7438, 0.7567, 0.0864], ["Si", 0.1117, 0.3839, 0.0422], ["Ge", 0.3806, 0.132, 0.0392], ["Si", 0.1339, 0.8788, 0.0475], ["Ge", 0.3758, 0.6278, 0.0372], ["Si", 0.6127, 0.3787, 0.0402], ["Ge", 0.8882, 0.1438, 0.043], ["Si", 0.62, 0.8873, 0.041], ["Ge", 0.8883, 0.6391, 0.0468], ["Si", 0.9727, 0.2934, 0.9927], ["Ge", 0.2518, 0.9968, 0.997], ["Si", 0.0331, 0.7461, 0.0011], ["Ge", 0.2078, 0.5278, 0.9938], ["Si", 0.5181, 0.2373, 0.9902], ["Ge", 0.7435, 0.0422, 0.9977], ["Si", 0.4722, 0.7899, 0.9962], ["Ge", 0.7663, 0.5013, 0.0062], ["O", 0.4908, 0.4943, 0.862], ["N", 0.8736, 0.4017, 0.9816], ["O", 0.6244, 0.561, 0.5593], ["O", 0.836, 0.5419, 0.842], ["N", 0.2541, 0.9703, 0.5544], ["O", 0.2217, 0.2077, 0.4883], ["O", 0.5159, 0.2884, 0.8187], ["Hf", 0.3142, 0.5833, 0.7303], ["Hf", 0.8023, 0.7312, 0.8456], ["O", 0.7224, 0.4492, 0.6583], ["Hf", 0.1419, 0.3347, 0.9106], ["O", 0.3241, 0.2058, 0.7419], ["Hf", 0.9268, 0.8528, 0.579], ["O", 0.8544, 0.3305, 0.7215], ["O", 0.7916, 0.2309, 0.8167], ["N", 0.9069, 0.4736, 0.4803], ["Hf", 0.2217, 0.1889, 0.6891], ["O", 0.1103, 0.6107, 0.4567], ["O", 0.8057, 0.012, 0.9455], ["Y", 0.9956, 0.9223, 0.786], ["Y", 0.0878, 0.742, 0.6846], ["Hf", 0.1859, 0.0026, 0.6155], ["Y", 0.2313, 0.4839, 0.6066], ["Y", 0.052, 0.4182, 0.6924], ["O", 0.2507, 0.7455, 0.7356], ["O", 0.5511, 0.815, 0.749], ["O", 0.7574, 0.8888, 0.5687], ["Y", 0.4185, 0.2393, 0.8798], ["O", 0.958, 0.8353, 0.6405], ["O", 0.9286, 0.5735, 0.6712], ["O", 0.9948, 0.2283, 0.5414], ["O", 0.012, 0.8754, 0.7235], ["O", 0.4528, 0.8359, 0.6641], ["O", 0.3781, 0.3764, 0.4533], ["Hf", 0.0022, 0.532, 0.8145], ["Y", 0.6938, 0.2494, 0.6777], ["Hf", 0.5816, 0.639, 0.767], ["Y", 0.0216, 0.0184, 0.9409], ["Hf", 0.1949, 0.2813, 0.7918], ["O", 0.9808, 0.0726, 0.875], ["O", 0.2137, 0.8405, 0.6408], ["O", 0.2238, 0.3393, 0.6593], ["O", 0.6762, 0.4774, 0.7653], ["N", 0.0783, 0.1063, 0.66], ["O", 0.4488, 0.8421, 0.8523], ["Hf", 0.5944, 0.9436, 0.8509], ["Hf", 0.1333, 0.098, 0.5288], ["O", 0.7491, 0.9073, 0.8157], ["Hf", 0.3198, 0.5293, 0.8375], ["N", 0.0214, 0.2324, 0.9471], ["N", 0.1173, 0.6513, 0.9709], ["O", 0.261, 0.3641, 0.8551], ["O", 0.3114, 0.1477, 0.8216], ["Hf", 0.9248, 0.2312, 0.7754], ["Y", 0.5392, 0.4812, 0.6191], ["Hf", 0.9775, 0.4, 0.5346], ["O", 0.5331, 0.2829, 0.6388], ["O", 0.388, 0.5907, 0.6329], ["N", 0.0318, 0.3543, 0.8087], ["O", 0.6018, 0.1625, 0.7333], ["O", 0.9489, 0.7437, 0.8119], ["N", 0.0174, 0.0207, 0.5809], ["O", 0.9925, 0.3959, 0.6148], ["O", 0.1389, 0.9076, 0.8986], ["Y", 0.7666, 0.7871, 0.9491], ["O", 0.0214, 0.7775, 0.5329], ["Hf", 0.1589, 0.0468, 0.8546], ["O", 0.0453, 0.479, 0.8903], ["O", 0.7122, 0.9273, 0.6887], ["O", 0.0723, 0.1194, 0.7988], ["Y", 0.507, 0.6819, 0.8894], ["O", 0.3277, 0.0965, 0.6474], ["Hf", 0.1558, 0.6758, 0.525], ["O", 0.6781, 0.8188, 0.889], ["Y", 0.6831, 0.9866, 0.7538], ["Y", 0.6683, 0.4126, 0.8331], ["Hf", 0.6572, 0.7429, 0.5731], ["O", 0.2733, 0.7553, 0.4858], ["O", 0.9544, 0.8399, 0.9723], ["O", 0.1234, 0.4984, 0.5425], ["O", 0.4753, 0.1177, 0.5619], ["O", 0.2261, 0.167, 0.8982], ["O", 0.1549, 0.6141, 0.8307], ["Y", 0.1284, 0.7062, 0.8968], ["Y", 0.9085, 0.9909, 0.6804], ["O", 0.3654, 0.881, 0.9833], ["Y", 0.3558, 0.8421, 0.788], ["O", 0.8696, 0.0642, 0.7478], ["O", 0.631, 0.1466, 0.9813], ["O", 0.7291, 0.6983, 0.493], ["O", 0.3853, 0.3904, 0.5839], ["Hf", 0.7262, 0.5227, 0.5083], ["O", 0.5979, 0.1006, 0.8778], ["O", 0.5838, 0.4901, 0.4735], ["O", 0.4853, 0.5908, 0.7134], ["O", 0.6235, 0.1198, 0.449], ["O", 0.0996, 0.2667, 0.733], ["O", 0.234, 0.6736, 0.5797], ["O", 0.8706, 0.8763, 0.4549], ["O", 0.7366, 0.5916, 0.9593], ["O", 0.236, 0.4263, 0.951], ["Hf", 0.9896, 0.1877, 0.6092], ["O", 0.0477, 0.0201, 0.4799], ["O", 0.457, 0.96, 0.476], ["O", 0.4034, 0.6408, 0.7912], ["O", 0.8477, 0.6689, 0.5834], ["O", 0.6388, 0.6613, 0.8274], ["O", 0.461, 0.2751, 0.9463], ["O", 0.9624, 0.5393, 0.7511], ["Hf", 0.4677, 0.1726, 0.7769], ["O", 0.1999, 0.1945, 0.5847], ["Y", 0.7954, 0.1661, 0.8844], ["Hf", 0.8475, 0.5224, 0.6176], ["Hf", 0.8052, 0.5155, 0.7214], ["O", 0.8158, 0.4306, 0.5589], ["O", 0.7213, 0.6753, 0.7237], ["Hf", 0.392, 0.2181, 0.6023], ["Y", 0.8635, 0.4916, 0.9152], ["O", 0.8355, 0.1619, 0.641], ["O", 0.5471, 0.7479, 0.9553], ["O", 0.8895, 0.7058, 0.901], ["O", 0.3146, 0.6448, 0.8877], ["O", 0.6429, 0.6833, 0.6326], ["O", 0.513, 0.0061, 0.7946], ["O", 0.1831, 0.5612, 0.6845], ["Hf", 0.6064, 0.7832, 0.6849], ["Hf", 0.3673, 0.7614, 0.6159], ["N", 0.4879, 0.815, 0.5695], ["Hf", 0.4263, 0.9619, 0.5381], ["O", 0.2712, 0.448, 0.773], ["O", 0.7466, 0.3494, 0.8925], ["O", 0.187, 0.9116, 0.8117]]}, "structure_after_r2scan": {"lattice_angstrom": [[11.106, 0.0, 0.0], [0.0, 11.106, 0.0], [0.0, 0.0, 31.697]], "sites_fractional": [["Si", 0.9721, 0.9706, 0.4394], ["Ge", 0.2742, 0.2677, 0.4414], ["Si", 0.0018, 0.5194, 0.4446], ["Ge", 0.2348, 0.7214, 0.4363], ["Si", 0.5198, 0.0183, 0.4355], ["Ge", 0.7329, 0.2326, 0.4537], ["Si", 0.5064, 0.4525, 0.4398], ["Ge", 0.7573, 0.7672, 0.4423], ["Si", 0.117, 0.377, 0.4004], ["Ge", 0.3777, 0.1262, 0.3937], ["Si", 0.1156, 0.869, 0.3945], ["Ge", 0.3919, 0.6088, 0.3972], ["Si", 0.6345, 0.3519, 0.3918], ["Ge", 0.8716, 0.1289, 0.3971], ["Si", 0.6203, 0.8738, 0.3942], ["Ge", 0.8742, 0.6242, 0.3962], ["Si", 0.0029, 0.2487, 0.3534], ["Ge", 0.2442, 0.9983, 0.3521], ["Si", 0.9981, 0.7463, 0.3507], ["Ge", 0.2457, 0.4968, 0.3534], ["Si", 0.5008, 0.2468, 0.3493], ["Ge", 0.7492, 0.0006, 0.3519], ["Si", 0.5012, 0.7457, 0.3518], ["Ge", 0.7447, 0.4978, 0.3519], ["Si", 0.1223, 0.125, 0.3066], ["Ge", 0.3778, 0.375, 0.3066], ["Si", 0.1223, 0.625, 0.3066], ["Ge", 0.3778, 0.875, 0.3066], ["Si", 0.6223, 0.125, 0.3066], ["Ge", 0.8778, 0.375, 0.3066], ["Si", 0.6223, 0.625, 0.3066], ["Ge", 0.8778, 0.875, 0.3066], ["Si", 0.0027, 0.0, 0.2628], ["Ge", 0.2472, 0.25, 0.2628], ["Si", 0.0027, 0.5, 0.2628], ["Ge", 0.2472, 0.75, 0.2628], ["Si", 0.5027, 0.0, 0.2628], ["Ge", 0.7472, 0.25, 0.2628], ["Si", 0.5027, 0.5, 0.2628], ["Ge", 0.7472, 0.75, 0.2628], ["Si", 0.1223, 0.375, 0.219], ["Ge", 0.3778, 0.125, 0.219], ["Si", 0.1223, 0.875, 0.219], ["Ge", 0.3778, 0.625, 0.219], ["Si", 0.6223, 0.375, 0.219], ["Ge", 0.8778, 0.125, 0.219], ["Si", 0.6223, 0.875, 0.219], ["Ge", 0.8778, 0.625, 0.219], ["Si", 0.0027, 0.25, 0.1752], ["Ge", 0.2472, 0.0, 0.1752], ["Si", 0.0027, 0.75, 0.1752], ["Ge", 0.2472, 0.5, 0.1752], ["Si", 0.5027, 0.25, 0.1752], ["Ge", 0.7472, 0.0, 0.1752], ["Si", 0.5027, 0.75, 0.1752], ["Ge", 0.7472, 0.5, 0.1752], ["Si", 0.1223, 0.125, 0.1314], ["Ge", 0.3778, 0.375, 0.1314], ["Si", 0.1223, 0.625, 0.1314], ["Ge", 0.3778, 0.875, 0.1314], ["Si", 0.6223, 0.125, 0.1314], ["Ge", 0.8778, 0.375, 0.1314], ["Si", 0.6223, 0.625, 0.1314], ["Ge", 0.8778, 0.875, 0.1314], ["Si", 0.9994, 0.0043, 0.0877], ["Ge", 0.2431, 0.2551, 0.086], ["Si", 0.0014, 0.5021, 0.0899], ["Ge", 0.2567, 0.7421, 0.0877], ["Si", 0.5026, 0.0033, 0.0865], ["Ge", 0.7422, 0.2528, 0.0863], ["Si", 0.5004, 0.5015, 0.085], ["Ge", 0.7461, 0.7527, 0.0866], ["Si", 0.1105, 0.3807, 0.0439], ["Ge", 0.3874, 0.1446, 0.041], ["Si", 0.119, 0.8685, 0.0482], ["Ge", 0.3766, 0.6212, 0.0376], ["Si", 0.6165, 0.3773, 0.0394], ["Ge", 0.885, 0.1379, 0.0432], ["Si", 0.6228, 0.8807, 0.0411], ["Ge", 0.8863, 0.6302, 0.0462], ["Si", 0.9773, 0.2824, 0.9961], ["Ge", 0.2796, 0.9726, 0.0158], ["Si", 0.0282, 0.7327, 0.0009], ["Ge", 0.2099, 0.5204, 0.9966], ["Si", 0.5256, 0.2377, 0.9895], ["Ge", 0.7408, 0.0315, 0.9986], ["Si", 0.4802, 0.7772, 0.9981], ["Ge", 0.7745, 0.4872, 0.0039], ["O", 0.4812, 0.4835, 0.861], ["N", 0.8742, 0.381, 0.9783], ["O", 0.6315, 0.5589, 0.5642], ["O", 0.8397, 0.5325, 0.8388], ["N", 0.2473, 0.9576, 0.5534], ["O", 0.235, 0.1998, 0.4886], ["O", 0.5149, 0.2789, 0.8177], ["Hf", 0.2997, 0.5704, 0.7307], ["Hf", 0.7965, 0.7207, 0.8419], ["O", 0.7063, 0.4442, 0.6571], ["Hf", 0.1544, 0.3194, 0.9177], ["O", 0.3186, 0.2029, 0.7423], ["Hf", 0.924, 0.8564, 0.5732], ["O", 0.8494, 0.3198, 0.7174], ["O", 0.7838, 0.2142, 0.8107], ["N", 0.9141, 0.4822, 0.4863], ["Hf", 0.2224, 0.1824, 0.6882], ["O", 0.1142, 0.6142, 0.4575], ["O", 0.7987, 0.9945, 0.9466], ["Y", 0.0024, 0.9122, 0.781], ["Y", 0.0821, 0.73, 0.6788], ["Hf", 0.1822, 0.9941, 0.6143], ["Y", 0.2289, 0.4718, 0.6052], ["Y", 0.0436, 0.4053, 0.6852], ["O", 0.2422, 0.7352, 0.7357], ["O", 0.5535, 0.8053, 0.7456], ["O", 0.7528, 0.8979, 0.5652], ["Y", 0.4188, 0.2305, 0.8787], ["O", 0.9518, 0.826, 0.6344], ["O", 0.9183, 0.5633, 0.6622], ["O", 0.9985, 0.2273, 0.5387], ["O", 0.0145, 0.8665, 0.7181], ["O", 0.4587, 0.8176, 0.6621], ["O", 0.3929, 0.3734, 0.4557], ["Hf", 0.9944, 0.5288, 0.8051], ["Y", 0.6871, 0.2369, 0.6752], ["Hf", 0.5717, 0.6278, 0.7621], ["Y", 0.0092, 0.0094, 0.9405], ["Hf", 0.1858, 0.2732, 0.7915], ["O", 0.9769, 0.0734, 0.8768], ["O", 0.2157, 0.8373, 0.6425], ["O", 0.2323, 0.3315, 0.6591], ["O", 0.6761, 0.4701, 0.7619], ["N", 0.0761, 0.1041, 0.6578], ["O", 0.443, 0.8279, 0.8508], ["Hf", 0.5867, 0.9313, 0.8499], ["Hf", 0.1339, 0.0948, 0.5274], ["O", 0.742, 0.9015, 0.8161], ["Hf", 0.3082, 0.5197, 0.8377], ["N", 0.0498, 0.2082, 0.9573], ["N", 0.1214, 0.6438, 0.9727], ["O", 0.2549, 0.3535, 0.8564], ["O", 0.3077, 0.1385, 0.8212], ["Hf", 0.9216, 0.2239, 0.771], ["Y", 0.53, 0.4576, 0.6151], ["Hf", 0.9855, 0.3992, 0.5423], ["O", 0.5292, 0.2645, 0.636], ["O", 0.3918, 0.5809, 0.629], ["N", 0.0202, 0.3502, 0.8051], ["O", 0.5963, 0.1555, 0.7329], ["O", 0.9351, 0.7368, 0.804], ["N", 0.0162, 0.0178, 0.5781], ["O", 0.0224, 0.3755, 0.6102], ["O", 0.1317, 0.9007, 0.8998], ["Y", 0.7651, 0.7755, 0.946], ["O", 0.0255, 0.7801, 0.529], ["Hf", 0.1559, 0.0398, 0.8551], ["O", 0.0488, 0.452, 0.901], ["O", 0.7127, 0.935, 0.6878], ["O", 0.0687, 0.114, 0.7993], ["Y", 0.4999, 0.6688, 0.8884], ["O", 0.3248, 0.0849, 0.6467], ["Hf", 0.1586, 0.6747, 0.5262], ["O", 0.6706, 0.8016, 0.8867], ["Y", 0.6838, 0.986, 0.7542], ["Y", 0.6601, 0.4128, 0.8299], ["Hf", 0.6533, 0.7541, 0.5646], ["O", 0.2827, 0.75, 0.4882], ["O", 0.9521, 0.8243, 0.9708], ["O", 0.1351, 0.4942, 0.5399], ["O", 0.472, 0.1, 0.5591], ["O", 0.233, 0.1513, 0.8991], ["O", 0.1376, 0.6003, 0.8336], ["Y", 0.1213, 0.6971, 0.8983], ["Y", 0.909, 0.9853, 0.6774], ["O", 0.3721, 0.8758, 0.9856], ["Y", 0.3513, 0.8312, 0.7866], ["O", 0.8744, 0.0516, 0.7457], ["O", 0.6299, 0.1376, 0.9829], ["O", 0.7141, 0.7103, 0.4946], ["O", 0.3812, 0.3734, 0.5812], ["Hf", 0.7434, 0.5329, 0.5125], ["O", 0.5905, 0.0886, 0.8768], ["O", 0.6011, 0.4908, 0.4761], ["O", 0.4691, 0.5599, 0.7151], ["O", 0.6202, 0.1121, 0.4513], ["O", 0.0943, 0.2597, 0.7309], ["O", 0.2175, 0.6689, 0.5842], ["O", 0.8654, 0.8809, 0.4548], ["O", 0.7438, 0.5805, 0.9578], ["O", 0.251, 0.4171, 0.956], ["Hf", 0.9872, 0.1823, 0.6076], ["O", 0.0458, 0.0241, 0.4776], ["O", 0.4495, 0.9495, 0.4721], ["O", 0.3959, 0.6315, 0.7911], ["O", 0.8421, 0.6694, 0.5666], ["O", 0.6358, 0.6423, 0.8237], ["O", 0.466, 0.2693, 0.9456], ["O", 0.9591, 0.5337, 0.7421], ["Hf", 0.4616, 0.1634, 0.7766], ["O", 0.202, 0.1816, 0.5832], ["Y", 0.7863, 0.157, 0.8764], ["Hf", 0.8043, 0.5585, 0.614], ["Hf", 0.7959, 0.502, 0.7153], ["O", 0.8189, 0.4333, 0.5645], ["O", 0.71, 0.6611, 0.7167], ["Hf", 0.3883, 0.2004, 0.5995], ["Y", 0.8638, 0.4782, 0.9119], ["O", 0.8341, 0.1561, 0.6393], ["O", 0.5448, 0.7357, 0.9552], ["O", 0.8905, 0.6982, 0.8968], ["O", 0.3068, 0.6358, 0.8877], ["O", 0.6794, 0.6978, 0.6279], ["O", 0.5084, 0.9958, 0.7937], ["O", 0.1767, 0.5503, 0.6821], ["Hf", 0.6183, 0.7873, 0.6814], ["Hf", 0.3633, 0.7521, 0.615], ["N", 0.4799, 0.8068, 0.5676], ["Hf", 0.4155, 0.9491, 0.5342], ["O", 0.2546, 0.4434, 0.775], ["O", 0.7442, 0.3391, 0.8872], ["O", 0.1841, 0.9029, 0.8123]]}, "definitions": "The barrier for holes is the channel's valence edge less the insulator's, and that for electrons is the insulator's conduction edge less the channel's. By our own rule, the glass's valence edge passes over one filled level for every 20 anions, which in oxides usually puts it 0.2 to 0.7 eV under the highest, and with nitrogen can put it further. Its conduction edge passes over up to as many empty levels that are spread over fewer than ten atoms.", "run_times": ["r²SCAN and HSE06 on the channel's crystal in our DFT code (8 atoms): 40 s on 16 vCPUs (AMD EPYC).", "melt, quench and vibrations of the glass with PET-MAD, 6 runs (95 atoms): 874 to 1,043 s each on 4 vCPUs (Intel Xeon).", "r²SCAN relaxation of the glass in our DFT code, 6 runs (95 atoms): 174 to 1,199 s each on 16 vCPUs (AMD EPYC, Intel Xeon).", "levels of the glass in our DFT code, once with HSE06 and twice with dielectric-dependent PBE0, 6 runs (95 atoms): 443 to 606 s each on 16 vCPUs (AMD EPYC, Intel Xeon).", "melt and quench of the insulator on the channel with PET-MAD, 10 runs (220 atoms): 545 to 1,591 s each on 16 vCPUs (AMD EPYC, Intel Xeon).", "r²SCAN relaxation of the stack in our DFT code, 10 runs (220 atoms): 201 to 731 s each on 16 vCPUs (AMD EPYC, Intel Xeon)."]}